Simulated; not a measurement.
{"formula": "C11H16Cl3N5Pd", "space_group": "P-1", "property": "point defect", "of": {"defect": "Se on Cl's site", "site": ["Cl", "2i", 0.0538, 0.889, 0.7851]}, "method": {"name": "HSE06 supercell at one k-point, with the atoms held where r²SCAN+rVV10 left them after a search in PBEsol, and corrected for its size", "program": "VASP 6.6.1, with our DFT code for the band gap and the permittivities, and pydefect 0.10.1 for the correction"}, "notes": ["Each charge's spin was chosen at a k-point that splits degenerate levels, and in PBEsol unless another came close there, so a higher one may be the true one. Only the nearest neighbours are listed, so longer bonds may be left out.", "The remaining notes are on the crystal's structure and ground state.", "In a crystal of molecules, the gap in r²SCAN+rVV10 was typically 35 to 45% narrower than by G₀W₀ in our tests."], "caution": "Some of these results are doubtful; see the notes after them.", "values": {"host_band_gap_eV": 3.86, "stable_charges": [1, 0, -1], "transition_levels": [{"charges": "+1/0", "above_valence_band_eV": 0.07, "below_conduction_band_eV": 3.8}, {"charges": "0/-1", "above_valence_band_eV": 2.23, "below_conduction_band_eV": 1.63}]}, "structure": {"cell": {"a": 8.2, "b": 8.446, "c": 11.504, "alpha": 79.25, "beta": 67.91, "gamma": 82.27}, "sites": [["Pd", "2i", 0.1022, 0.3167, 0.4334], ["C", "2i", 0.0083, 0.2031, 0.9653], ["C", "2i", 0.0507, 0.2225, 0.0675], ["C", "2i", 0.0933, 0.2885, 0.8464], ["C", "2i", 0.1764, 0.3273, 0.0528], ["C", "2i", 0.2137, 0.5765, 0.6358], ["C", "2i", 0.2132, 0.4005, 0.8312], ["C", "2i", 0.2547, 0.4183, 0.9352], ["C", "2i", 0.2668, 0.7812, 0.444], ["C", "2i", 0.3538, 0.8976, 0.1489], ["C", "2i", 0.378, 0.9776, 0.2492], ["C", "2i", 0.461, 0.9243, 0.8058], ["N", "2i", 0.0506, 0.5617, 0.6541], ["N", "2i", 0.1038, 0.803, 0.4496], ["N", "2i", 0.2973, 0.4944, 0.7135], ["N", "2i", 0.3174, 0.6767, 0.5346], ["N", "2i", 0.4004, 0.8562, 0.3515], ["H", "2i", -0.0138, 0.4863, 0.733], ["H", "2i", 0.088, 0.8803, 0.0228], ["H", "2i", 0.0835, 0.8863, 0.3799], ["H", "2i", 0.0711, 0.2626, 0.765], ["H", "2i", 0.2119, 0.3395, 0.1323], ["H", "2i", 0.2454, 0.8181, 0.1894], ["H", "2i", 0.2618, 0.0589, 0.2904], ["H", "2i", 0.3496, 0.5035, 0.9235], ["H", "2i", 0.3284, 0.9898, 0.0765], ["H", "2i", 0.3421, 1.0026, 0.8446], ["H", "2i", 0.4186, 0.5292, 0.7009], ["H", "2i", 0.4427, 0.6861, 0.5293], ["H", "2i", 0.4471, 0.8668, 0.733], ["H", "2i", 0.4737, 0.8241, 0.1039], ["H", "2i", 0.4732, 0.8301, 0.8817], ["H", "2i", 0.4835, 0.151, 0.6345], ["Cl", "2i", 0.0538, 0.889, 0.7851], ["Cl", "2i", 0.2847, 0.1676, 0.5342], ["Cl", "2i", 0.3294, 0.4635, 0.284]], "relaxed_in": "r²SCAN+rVV10", "starting_structure": "a measured one from the Crystallography Open Database"}, "ground_state": {"method": "r²SCAN+rVV10", "program": "our DFT code", "energy_above_hull_meV_per_atom": 199, "magnetic_order": "none"}, "notes_on_the_results": {"notes": ["Charges from +1 to −1 were calculated, in a supercell of 144 atoms whose images lie 11.0 Å apart. There, at one mean-value k-point, away from Γ, VASP relaxed twelve defect structures with PBEsol, and then, with r²SCAN+rVV10, the best at each charge that the defect held. A relaxation stops, often at its first step in the second functional, once it is predicted to gain under 4 meV more in the first or 8 meV in the second, and that gain is counted. One that runs out of steps may have up to 50 meV left. The size correction (after Kumagai and Oba) uses a static permittivity of 3.1 to 4.5 by axis. Of three sites it is on the one that is lowest at a charge of −1, by 0.42 and 0.53 eV in PBEsol. Its other charges were started only there, and on another site its levels may differ.", "VASP then ran HSE06 on three of the defect's structures and on the perfect cell, with the atoms held. Those are the states that were stable in r²SCAN or might become so, and the hybrid hasn't tested any other charge. The valence-band top is the perfect cell's highest level, moved by r²SCAN's step from its k-point to the true top, and the gap of 3.9 eV is HSE06's by our DFT code.", "As the Fermi level rises through the gap, the defect's charge goes from +1 to 0, then −1. (+1/0) lies 0.07 eV above the valence-band top and 3.80 eV below the conduction-band bottom. (0/−1) lies 2.23 eV above the valence-band top and 1.63 eV below the conduction-band bottom.", "Counting from the valence-band top, the study from r²SCAN+rVV10's energies, in the same gap, has (+1/0) at 0.38 eV; (0/−1) at 2.21 eV.", "At a charge of −1, it has 1 C at 1.89 Å, where Cl had 1 C at 1.74 Å. At a charge of 0, with one unpaired electron and 60% of the atoms' spin on one Se, it has 1 C at 1.88 Å, where Cl had 1 C at 1.74 Å. At a charge of +1, with two unpaired electrons and 56% of the atoms' spin on one Se, it has 1 C at 1.85 Å, where Cl had 1 C at 1.74 Å.", "At a charge of 0, HSE06 leaves a force of 0.8 eV/Å, net of any in the perfect cell, on an atom, so that state might gain up to some tenths of an eV by relaxing.", "The level (+1/0) lies so near the valence-band top that the charge +1 may not be stable. In such a compound of Pd, HSE06's gap may be too wide as well as too narrow, and the levels' depths err with it.", "The remaining notes are on the crystal's structure and ground state.", "Its volume ends 7% smaller than in the measured structure from which it began. The calculation leaves out thermal and zero-point expansion."], "on_the_method": {"known_error": "Only two deep acceptors' levels were checked, which were 0.06 and 0.13 eV deeper than measured."}}, "run_times": {"this_property": ["Our DFT code, r²SCAN single point, 2 runs (72 atoms): 17 s (18 k-points) and 48 s (72 k-points) on 16 vCPUs (Intel Xeon).", "Our DFT code, r²SCAN single point with band energies, 4 runs (72 atoms): from 16 s (36 k-points, bands at 4 k-points) to 73 s (18 k-points, bands at 60 k-points) on 16 vCPUs, summing to 3.2 min.", "Our DFT code, HSE06 single point with band energies (72 atoms, 12 k-points, bands at 3 k-points): 5.2 min on 32 vCPUs (Intel Xeon).", "Our DFT code, r²SCAN DFPT Γ-point phonons, permittivity and Born charges with their ground state (72 atoms, 24 k-points, further k-points of its own for the field's response): 7.3 min on 16 vCPUs (Intel Xeon).", "pydefect, finite-size charge corrections, 14 runs: 2 to 4 s each on 4 vCPUs, summing to 33 s.", "Its runs, timed or not, include those on the perfect crystal, and the semilocal search for the defect's structures."]}}